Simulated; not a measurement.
{"formula": "AgAu15In4", "space_group": "P4/mmm", "property": "optical response and colour of a metal", "method": {"name": "r²SCAN", "program": "dft", "known_error": "In our tests on 21 metals, its reflectance near 633 nm missed the measured one by 4 percentage points in the median, but by 19 to 28 in copper, TiN and AuAl₂, and in an earlier test by 38 in VN."}, "notes": ["The spectrum is that of independent particles, without local fields or spin–orbit coupling. The free electrons' damping isn't calculated, but taken as 0.1 eV. The transitions between bands are smeared by 0.1 eV, and their lifetimes, which would smooth peaks and dips, are left out.", "A reflectance is a flat surface's at normal incidence, and the colour is that of its mirror reflection in daylight. They and ε are means over polarisations. The film is free-standing and has that mean ε, and the sunlight is AM1.5G. The sphere is far smaller than the wavelength, and a value for a range is a mean over photon energy.", "r²SCAN puts the filled d bands of Au too high, so any transitions from them begin too low, in a true metal by some tenths of an eV.", "The lowest plasmon is taken as the first energy at which ε₁ rises through zero with an ε₂ under 2, or under 5 if that zero is sharp."], "structure": {"cell": {"a": 4.173, "c": 20.909}, "sites": [["Ag", "1a", 0, 0, 0], ["Au", "1c", 0.5, 0.5, 0], ["Au", "2e", 0, 0.5, 0.5], ["Au", "2h", 0.5, 0.5, 0.1981], ["Au", "2h", 0.5, 0.5, 0.3983], ["Au", "4i", 0, 0.5, 0.0973], ["Au", "4i", 0, 0.5, 0.2979], ["In", "2g", 0, 0, 0.196], ["In", "2g", 0, 0, 0.3992]], "relaxed_in": "r²SCAN", "starting_structure": "a calculated one from the Alexandria database"}, "values": {"unscreened_plasma_energy_of_free_electrons_eV": 7.55, "least_unscreened_plasma_energy_over_polarisations_eV": 7.04, "polarisation_of_plasmon_and_onset": "none, as they are those of the mean ε", "lowest_plasmon_eV": null, "interband_onset_eV": null, "reflectance_percent": {"450 nm": 60, "550 nm": 70, "633 nm": 78, "650 nm": 79}, "permittivity_at_633_nm": {"ε1": -15, "ε2": 8.7}, "interband_ε2": {"0.5 eV": 60, "0.75 eV": 32, "1 eV": 13, "1.25 eV": 9.0, "1.5 eV": 9.9, "2 eV": 7.8, "3 eV": 6.6, "5 eV": 4.8}, "plasmonic_quality_−ε1/ε2_at_633_nm": 1.7, "colour_CIELAB": {"L*": 87, "a*": 4, "b*": 9, "C*": 10}, "sunlight_absorbed_by_an_opaque_piece_percent": 21, "daylight_through_a_10_nm_film_percent": 39, "width_of_hyperbolic_range_eV": 0.0, "absorption_of_a_small_sphere_in_water_um2_per_um3": {"400 to 700 nm": 25, "700 to 1350 nm": 2.0}, "mean_interband_ε2_from_800_to_2500_nm": 21}, "ground_state": {"method": "r²SCAN", "program": "dft", "energy_above_hull_meV_per_atom": 20, "magnetic_order": "none"}, "notes_on_the_results": {"notes": ["The free electrons' plasma energy is 7.55 eV (7.8 across c and 7.0 along c). The mean ε₁ first rises through zero at 5.42 eV, but with an ε₂ of 4.6 that is too damped to count as a plasmon. With such a loss a zero counts only if its width is under a fifth of its energy, and this one's width is more than that energy. The mean ε has no plasmon up to 23 eV.", "The mean ε₂ of the transitions between bands is already over 1 at 0.3 eV, the lowest energy that is looked at, so no onset is given.", "The absorption of a small sphere of it in water has no strong, clear peak between 0.5 and 5 eV, but rises to 80 μm² per μm³ by 5 eV. The sphere's plasmon needs ε₁ near −3.5 and a small ε₂.", "From 5.33 eV to 5.44 eV, ε₁ is negative for one polarisation and positive for another. But to count as hyperbolic it has to be larger in size than ε₂ in both, and no such range is 0.05 eV wide. Within that stretch it comes nearest at 5.40 eV, where ε is −0.06 + 4.6i across c and 0.05 + 4.7i along c."]}, "run_times": {"this_property": ["r²SCAN single point with independent-particle optics (20 atoms, 256 k-points, 128-point k-mesh for the optics, 290 bands, k·p interpolation between the k-points): 2.3 min on 16 vCPUs (Intel Xeon)."]}}